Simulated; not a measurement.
{"material": "amorphous Al₀.₅Ti₀.₅O₁.₅N₀.₁₇ on monolayer MoS₂", "family": "amorphous insulators on monolayer channels", "design": {"channel": "MoS2", "host": "Ti", "guest": "Al", "share": 0.5, "nitrogen": 0.1}, "what": "one periodic stack of amorphous Al₀.₅Ti₀.₅O₁.₅N₀.₁₇ and monolayer MoS₂, with two interfaces", "formula": "Al24Mo12Ti24H8N8O76S24", "method": "A stack is periodic, with one perfect trigonal prismatic sheet of 12 formula units between the two faces of a film of the insulator. The film was melted and quenched alone by the learned potential PET-MAD, with every mass set to 25 u, and four hydrogens on each face, which extra anions balance (two H₂O in an oxide). Restraints kept it within 21 Å, the anions apart, and each hydrogen on an anion near its face. That potential, with D3's dispersion, laid the sheet on the film and set the stack's height. Then r²SCAN+rVV10 relaxed its atoms for up to about eight steps at Γ, and r²SCAN at one other k-point lined up the sheet and the film's middle by the potentials at their atoms. The insulator's edges are medians over 6 cells of the glass alone, which PET-MAD quenched and r²SCAN relaxed. They are from PBE0 with 1/ε∞ of exact exchange, in one snapshot of PET-MAD's zero-point and 300 K vibrations. The sheet is cut from the 2H crystal, as r²SCAN+rVV10 relaxes that. Its edges are the free sheet's in HSE06, each moved as spin–orbit coupling moves r²SCAN's. The code is our DFT code, but for the crystal, the spin–orbit shifts and the glass's ε∞, which are VASP's.", "check_against_measurements": {"summary": "This method failed its check, against 20 barriers for holes by photoemission on MoS₂ and WS₂ of one or more layers. A change of insulator was 1.31 eV off (root mean square), where 0.5 was allowed and predicting no change gives 1.28. The values were 1.0 eV off, and the worst, one each of TiO₂ and ZnO, 2.5 eV. Three changes of channel on silica were 0.95 eV off, against 0.57. Six conduction edges by internal photoemission were from 0.4 eV too low to 1.4 eV too high. These figures are from before hydrogen was tethered to the anions in the melt. The channel's gap, which the barrier for electrons subtracts, is unchecked, as are the density, the permittivity and the bonds.", "properties": {}}, "caveats": ["The barriers rest on the dipoles of the film's faces, which the potential and the assumed amount of hydrogen set, and the standard errors leave that out. The potential feels no long-range field, and nothing keeps a film unpolarised. So a stack's barriers are for the film's middle, between faces whose own can differ by 2 eV. An insulator that is grown on a sheet may meet it quite differently, and its screening of the sheet's gap isn't included.", "A stack has a gap if r²SCAN gives it over 0.3 eV at its one k-point. The others are averaged in, and the mean is unsound if they are the majority.", "By our own rule, a cell is partly crystallised if its cations' strongest Bragg peak is over half a perfect crystal's. Glassy ones have 0.15 to 0.4 of it, and some lie between.", "The hybrid's gaps of these glasses can miss those of real films by about 2 eV either way. Silica's is 9.9 eV against a measured 8.9 (Afanas'ev and Stesmans, 2000).", "The quick quench leaves defects in some films, such as molecules of water, or silicon with under four anions."], "against_photoemission": "This very pair wasn't compared. In the check's Al₂O₃ on monolayer MoS₂, the insulator's conduction edge over the channel's valence edge is 0.31 eV above one group's measured value, and the barrier for holes is 0.61 eV below one group's measured value. In the check's Al₂O₃ on multilayer MoS₂, the barrier for holes is within 0.1 eV of the median of 2 series of measurements (whose values span 0.0 eV). In the check's TiO₂ on monolayer MoS₂, the barrier for holes is within 0.1 eV of one group's measured value. In the check's TiO₂ on multilayer MoS₂, the barrier for holes is 2.49 eV above one group's measured value. Those two groups' measurements conflict by about 2.5 eV, once the calculated change with thickness is allowed for. In the check's Al₀.₅₇Hf₀.₄₃O₁.₇₂ on multilayer MoS₂, the barrier for holes is 0.18 eV below one group's measured value. In the check's Al₀.₇₁Hf₀.₂₉O₁.₆₅ on multilayer MoS₂, the barrier for holes is 0.25 eV below one group's measured value. Nitrogen moves the valence edge, and this design may miss by another amount.", "this_stack": {"electron_barrier_ev": 0.878, "hole_barrier_ev": 1.908, "r2scan_gap_at_one_k_point_ev": 1.902}, "mean_of_all_stacks": {"electron_barrier_ev": 1.05, "hole_barrier_ev": 1.733, "percent_with_a_gap": 100.0}, "partly_crystallised": false, "strongest_bragg_peak_of_the_cations": 0.21, "closest_pair_across_without_hydrogen": {"atoms": "S–O", "angstrom": 2.9}, "hydrogens_on_no_anion": 0, "oxygens_with_two_or_more_hydrogens": 0, "quench_ps": 13.8, "structure_from_learned_potential": {"lattice_angstrom": [[11.0, 0.0, 0.0], [-5.5, 9.526, 0.0], [0.0, 0.0, 25.719]], "sites_fractional": [["Mo", 0.1761, 0.6719, 0.0684], ["S", 0.8439, 0.3398, 0.0077], ["S", 0.8425, 0.3384, 0.1286], ["Mo", 0.3403, 0.0035, 0.0673], ["S", 0.0092, 0.6725, 0.0082], ["S", 0.0095, 0.6723, 0.129], ["Mo", 0.1755, 0.1723, 0.0683], ["S", 0.8424, 0.8416, 0.0093], ["S", 0.8426, 0.8399, 0.1297], ["Mo", 0.3421, 0.5057, 0.0681], ["S", 0.0089, 0.1722, 0.0082], ["S", 0.0105, 0.1736, 0.1293], ["Mo", 0.5086, 0.8389, 0.0681], ["S", 0.1758, 0.5055, 0.0079], ["S", 0.176, 0.5058, 0.1288], ["Mo", 0.5077, 0.3386, 0.0679], ["S", 0.1739, 0.0051, 0.0076], ["S", 0.1769, 0.0066, 0.1287], ["Mo", 0.6758, 0.6734, 0.0688], ["S", 0.3412, 0.3389, 0.0076], ["S", 0.3419, 0.3395, 0.1285], ["Mo", 0.8429, 0.0069, 0.0693], ["S", 0.5097, 0.6723, 0.0079], ["S", 0.5082, 0.6729, 0.1288], ["Mo", 0.6771, 0.1717, 0.0676], ["S", 0.3416, 0.8373, 0.0074], ["S", 0.3421, 0.8394, 0.1283], ["Mo", 0.8431, 0.5054, 0.0685], ["S", 0.509, 0.1721, 0.0073], ["S", 0.5083, 0.1695, 0.1264], ["Mo", 0.0091, 0.8397, 0.0688], ["S", 0.6765, 0.5063, 0.0088], ["S", 0.6754, 0.5052, 0.1288], ["Mo", 0.01, 0.3389, 0.0684], ["S", 0.6767, 0.0049, 0.0077], ["S", 0.6746, 0.0055, 0.1288], ["Ti", 0.2933, 0.2242, 0.5592], ["O", 0.6805, 0.2218, 0.805], ["O", 0.024, 0.2079, 0.4386], ["Al", 0.7978, 0.1243, 0.2842], ["O", 0.4796, 0.3105, 0.8045], ["Ti", 0.4096, 0.4817, 0.6508], ["O", 0.8389, 0.242, 0.3384], ["O", 0.1639, 0.1799, 0.354], ["Ti", 0.6286, 0.6653, 0.7517], ["O", 0.0511, 0.5722, 0.6722], ["Ti", 0.8006, 0.5681, 0.4654], ["O", 0.2563, 0.2998, 0.2682], ["O", 0.4656, 0.3229, 0.3474], ["Al", 0.8022, 0.3729, 0.3692], ["Al", 0.7283, 0.5708, 0.8703], ["O", 0.8943, 0.0562, 0.8184], ["O", 0.4917, 0.0934, 0.3248], ["O", 0.6441, 0.2688, 0.59], ["O", 0.4499, 0.6941, 0.5626], ["Ti", 0.0428, 0.2279, 0.8052], ["N", 0.443, 0.5351, 0.7671], ["Ti", 0.3958, 0.6598, 0.7997], ["O", 0.6883, 0.911, 0.5071], ["Al", 0.5597, 0.2924, 0.6491], ["O", 0.8411, 0.5561, 0.386], ["Ti", 0.4912, 0.6005, 0.4178], ["Ti", 0.275, 0.5709, 0.5738], ["Al", 0.1509, 0.1662, 0.6815], ["Al", 0.1207, 0.7547, 0.5233], ["O", 0.1571, 0.6618, 0.572], ["Al", 0.8918, 0.1811, 0.3931], ["Al", 0.4697, 0.1838, 0.381], ["O", 0.8188, 0.6931, 0.9174], ["O", 0.9945, 0.7633, 0.7661], ["Al", 0.8975, 0.1526, 0.6928], ["O", 0.0912, 0.979, 0.2687], ["Al", 0.7473, 0.8594, 0.3457], ["Al", 0.6031, 0.896, 0.4449], ["O", 0.9222, 0.0529, 0.5616], ["N", 0.4147, 0.1144, 0.6407], ["O", 0.4514, 0.0215, 0.739], ["N", 0.4983, 0.5659, 0.3455], ["O", 0.2691, 0.6643, 0.7561], ["Ti", 0.3187, 0.9969, 0.6942], ["N", 0.9476, 0.7974, 0.6572], ["Ti", 0.6473, 0.4304, 0.5533], ["O", 0.3181, 0.3224, 0.6841], ["O", 0.9223, 0.37, 0.4191], ["O", 0.7432, 0.077, 0.7317], ["Ti", 0.5933, 0.2398, 0.2753], ["Al", 0.1006, 0.1356, 0.2855], ["O", 0.6243, 0.5395, 0.4249], ["Al", 0.942, 0.7139, 0.345], ["Al", 0.3646, 0.0372, 0.481], ["Al", 0.3253, 0.7724, 0.4341], ["Al", 0.7512, 0.9583, 0.7784], ["O", 0.2129, 0.2714, 0.8313], ["O", 0.2653, 0.8483, 0.481], ["O", 0.3329, 0.0983, 0.4242], ["O", 0.8572, 0.2401, 0.5104], ["O", 0.6492, 0.8003, 0.4024], ["O", 0.8966, 0.02, 0.3673], ["O", 0.1695, 0.034, 0.717], ["O", 0.3086, 0.4137, 0.5864], ["O", 0.9561, 0.043, 0.6656], ["Al", 0.8449, 0.5959, 0.7753], ["O", 0.7844, 0.7201, 0.3282], ["Al", 0.6276, 0.1494, 0.7444], ["O", 0.8294, 0.5061, 0.8399], ["O", 0.8846, 0.4632, 0.7503], ["Ti", 0.5047, 0.0824, 0.5799], ["N", 0.5392, 0.4591, 0.8917], ["Ti", 0.9679, 0.9446, 0.6026], ["O", 0.7425, 0.0818, 0.4351], ["O", 0.3262, 0.0689, 0.5437], ["Al", 0.2279, 0.6608, 0.6919], ["Al", 0.1813, 0.3446, 0.4664], ["Ti", 0.0343, 0.7026, 0.6265], ["O", 0.0576, 0.2254, 0.7306], ["O", 0.9933, 0.6226, 0.4833], ["N", 0.756, 0.3986, 0.4939], ["O", 0.5692, 0.9661, 0.5952], ["O", 0.297, 0.5835, 0.6485], ["O", 0.9495, 0.1328, 0.2655], ["O", 0.1945, 0.6549, 0.3946], ["O", 0.197, 0.2231, 0.5066], ["O", 0.147, 0.4595, 0.5069], ["N", 0.3119, 0.4325, 0.4161], ["O", 0.5749, 0.6595, 0.6769], ["O", 0.5861, 0.8072, 0.7892], ["Ti", 0.054, 0.0283, 0.4032], ["Ti", 0.9791, 0.8798, 0.7239], ["O", 0.0469, 0.8261, 0.5668], ["O", 0.7201, 0.6396, 0.809], ["O", 0.7424, 0.5918, 0.7167], ["O", 0.4735, 0.9185, 0.4031], ["O", 0.3632, 0.5576, 0.8564], ["Ti", 0.3198, 0.3829, 0.3468], ["O", 0.5393, 0.0861, 0.4997], ["O", 0.7134, 0.3988, 0.3125], ["Al", 0.6976, 0.2093, 0.4689], ["O", 0.8464, 0.5419, 0.6223], ["Ti", 0.9589, 0.424, 0.4876], ["O", 0.9862, 0.3457, 0.8244], ["O", 0.4762, 0.343, 0.5293], ["N", 0.5737, 0.4603, 0.6251], ["O", 0.481, 0.2736, 0.233], ["Ti", 0.3972, 0.4082, 0.8271], ["O", 0.7353, 0.6096, 0.5232], ["O", 0.1981, 0.4708, 0.3149], ["O", 0.7511, 0.808, 0.6019], ["O", 0.6662, 0.2881, 0.698], ["O", 0.3543, 0.7935, 0.306], ["Al", 0.6219, 0.8459, 0.571], ["O", 0.6915, 0.1717, 0.2464], ["O", 0.4393, 0.7189, 0.4588], ["O", 0.6428, 0.2564, 0.407], ["O", 0.9592, 0.9656, 0.4665], ["Al", 0.8443, 0.3679, 0.8118], ["O", 0.8998, 0.29, 0.6593], ["O", 0.8065, 0.8608, 0.7403], ["Ti", 0.7266, 0.6466, 0.6476], ["Ti", 0.6363, 0.5161, 0.3524], ["O", 0.0379, 0.8691, 0.3812], ["Ti", 0.8805, 0.0624, 0.4959], ["Ti", 0.8655, 0.4233, 0.6787], ["O", 0.1597, 0.1139, 0.6127], ["O", 0.0436, 0.6628, 0.3083], ["O", 0.6665, 0.952, 0.3127], ["Ti", 0.1927, 0.6449, 0.3261], ["Al", 0.5004, 0.9343, 0.3338], ["O", 0.2302, 0.8168, 0.6669], ["H", 0.4693, 0.2475, 0.1965], ["H", 0.3313, 0.2948, 0.25], ["H", 0.1646, 0.9594, 0.2767], ["H", 0.1866, 0.4339, 0.2798], ["H", 0.5466, 0.2771, 0.809], ["H", 0.5137, 0.5114, 0.9183], ["H", 0.5173, 0.3669, 0.9087], ["H", 0.91, 0.7703, 0.9095]]}, "structure_after_r2scan": {"lattice_angstrom": [[11.0, 0.0, 0.0], [-5.5, 9.526, 0.0], [0.0, 0.0, 25.719]], "sites_fractional": [["Mo", 0.2178, 0.6834, 0.0709], ["S", 0.8857, 0.3507, 0.0101], ["S", 0.885, 0.3498, 0.1318], ["Mo", 0.3841, 0.0162, 0.0702], ["S", 0.0507, 0.6838, 0.0104], ["S", 0.0513, 0.683, 0.132], ["Mo", 0.2171, 0.1827, 0.0709], ["S", 0.8856, 0.8518, 0.0114], ["S", 0.8846, 0.8499, 0.1326], ["Mo", 0.3848, 0.5181, 0.0706], ["S", 0.0506, 0.1829, 0.0104], ["S", 0.0523, 0.1841, 0.1322], ["Mo", 0.5517, 0.8505, 0.0708], ["S", 0.2178, 0.5171, 0.01], ["S", 0.2185, 0.5175, 0.1317], ["Mo", 0.5514, 0.3502, 0.0706], ["S", 0.2166, 0.0159, 0.0101], ["S", 0.2191, 0.0172, 0.1318], ["Mo", 0.7185, 0.6837, 0.0711], ["S", 0.3834, 0.3497, 0.0104], ["S", 0.3836, 0.3511, 0.1307], ["Mo", 0.8851, 0.0172, 0.0719], ["S", 0.5526, 0.6841, 0.01], ["S", 0.5514, 0.6841, 0.1316], ["Mo", 0.7192, 0.1836, 0.0706], ["S", 0.3845, 0.8494, 0.0099], ["S", 0.3847, 0.8505, 0.1314], ["Mo", 0.8846, 0.5165, 0.0711], ["S", 0.552, 0.1837, 0.0096], ["S", 0.5517, 0.182, 0.1302], ["Mo", 0.0513, 0.8502, 0.0716], ["S", 0.7182, 0.5167, 0.0105], ["S", 0.7175, 0.516, 0.1318], ["Mo", 0.052, 0.3504, 0.0711], ["S", 0.7194, 0.0168, 0.0103], ["S", 0.7177, 0.017, 0.1319], ["Ti", 0.2825, 0.2209, 0.5594], ["O", 0.6715, 0.2189, 0.8046], ["O", 0.0151, 0.2052, 0.4377], ["Al", 0.7904, 0.1214, 0.2837], ["O", 0.4711, 0.3102, 0.7992], ["Ti", 0.3981, 0.4785, 0.6518], ["O", 0.8285, 0.2379, 0.3382], ["O", 0.1537, 0.1769, 0.3533], ["Ti", 0.6173, 0.6641, 0.7497], ["O", 0.0394, 0.5698, 0.6728], ["Ti", 0.7898, 0.5643, 0.4658], ["O", 0.2504, 0.3001, 0.268], ["O", 0.4552, 0.3211, 0.349], ["Al", 0.7921, 0.3692, 0.369], ["Al", 0.712, 0.5675, 0.8693], ["O", 0.8835, 0.0539, 0.817], ["O", 0.4842, 0.0917, 0.3242], ["O", 0.6304, 0.2646, 0.5898], ["O", 0.4418, 0.6889, 0.5633], ["Ti", 0.0315, 0.2259, 0.8033], ["N", 0.429, 0.5337, 0.763], ["Ti", 0.385, 0.6569, 0.798], ["O", 0.6772, 0.9071, 0.5068], ["Al", 0.5467, 0.2882, 0.6489], ["O", 0.8296, 0.5516, 0.3861], ["Ti", 0.4822, 0.5985, 0.4175], ["Ti", 0.266, 0.5675, 0.5741], ["Al", 0.1378, 0.1621, 0.6806], ["Al", 0.1105, 0.7508, 0.5229], ["O", 0.1465, 0.6578, 0.5718], ["Al", 0.8823, 0.1774, 0.3927], ["Al", 0.4608, 0.1808, 0.3806], ["O", 0.7894, 0.6988, 0.9143], ["O", 0.982, 0.7597, 0.7657], ["Al", 0.8849, 0.1499, 0.6915], ["O", 0.0868, 0.9807, 0.266], ["Al", 0.7382, 0.8561, 0.3453], ["Al", 0.5931, 0.8926, 0.4446], ["O", 0.9135, 0.0513, 0.5607], ["N", 0.4025, 0.1096, 0.6404], ["O", 0.4393, 0.0197, 0.7392], ["N", 0.4881, 0.5645, 0.3449], ["O", 0.2563, 0.6651, 0.7563], ["Ti", 0.3066, 0.9933, 0.6943], ["N", 0.9379, 0.7952, 0.6564], ["Ti", 0.6352, 0.4274, 0.5533], ["O", 0.3056, 0.3164, 0.6835], ["O", 0.9109, 0.366, 0.4197], ["O", 0.7307, 0.0737, 0.7306], ["Ti", 0.5871, 0.2352, 0.2743], ["Al", 0.0947, 0.1352, 0.2844], ["O", 0.6144, 0.5372, 0.4245], ["Al", 0.9312, 0.7097, 0.3454], ["Al", 0.3544, 0.0338, 0.4808], ["Al", 0.3152, 0.7696, 0.4334], ["Al", 0.7395, 0.956, 0.7773], ["O", 0.2029, 0.267, 0.8274], ["O", 0.2554, 0.8449, 0.4809], ["O", 0.324, 0.0947, 0.4238], ["O", 0.8457, 0.237, 0.5103], ["O", 0.6408, 0.798, 0.4022], ["O", 0.8869, 0.017, 0.3666], ["O", 0.157, 0.0307, 0.7163], ["O", 0.2964, 0.41, 0.5871], ["O", 0.944, 0.0407, 0.6645], ["Al", 0.8311, 0.5925, 0.775], ["O", 0.7746, 0.7167, 0.3282], ["Al", 0.6163, 0.1474, 0.744], ["O", 0.8164, 0.5039, 0.8403], ["O", 0.8708, 0.4606, 0.7502], ["Ti", 0.4934, 0.0786, 0.5795], ["N", 0.5241, 0.4447, 0.8893], ["Ti", 0.9569, 0.9404, 0.6016], ["O", 0.7336, 0.0782, 0.4348], ["O", 0.3164, 0.067, 0.5434], ["Al", 0.2164, 0.6586, 0.6918], ["Al", 0.1714, 0.3406, 0.4662], ["Ti", 0.0246, 0.7, 0.6263], ["O", 0.0451, 0.2236, 0.7293], ["O", 0.9829, 0.6184, 0.483], ["N", 0.743, 0.3946, 0.4937], ["O", 0.5592, 0.9631, 0.5947], ["O", 0.2858, 0.5811, 0.6488], ["O", 0.9434, 0.1329, 0.2653], ["O", 0.1848, 0.651, 0.394], ["O", 0.1863, 0.2192, 0.5065], ["O", 0.1358, 0.4551, 0.5064], ["N", 0.3037, 0.4287, 0.4163], ["O", 0.5657, 0.6588, 0.6752], ["O", 0.5745, 0.8045, 0.7881], ["Ti", 0.0441, 0.0261, 0.4023], ["Ti", 0.9676, 0.8762, 0.7236], ["O", 0.0355, 0.8221, 0.566], ["O", 0.7035, 0.6325, 0.8071], ["O", 0.7323, 0.5916, 0.7153], ["O", 0.4643, 0.9151, 0.4025], ["O", 0.3552, 0.5524, 0.8544], ["Ti", 0.3102, 0.3806, 0.347], ["O", 0.5289, 0.0822, 0.4994], ["O", 0.702, 0.3939, 0.3125], ["Al", 0.6873, 0.2055, 0.4684], ["O", 0.8359, 0.5384, 0.6219], ["Ti", 0.9489, 0.4206, 0.4878], ["O", 0.9775, 0.3457, 0.823], ["O", 0.4648, 0.3417, 0.5291], ["N", 0.5618, 0.4567, 0.6252], ["O", 0.4709, 0.2688, 0.2341], ["Ti", 0.3862, 0.4057, 0.8236], ["O", 0.7235, 0.6062, 0.5232], ["O", 0.188, 0.4685, 0.3155], ["O", 0.7422, 0.8063, 0.6008], ["O", 0.6541, 0.2852, 0.6976], ["O", 0.3442, 0.7915, 0.3056], ["Al", 0.6123, 0.8432, 0.5705], ["O", 0.6861, 0.1691, 0.2454], ["O", 0.4289, 0.7157, 0.4584], ["O", 0.6334, 0.2525, 0.4067], ["O", 0.9484, 0.9626, 0.4656], ["Al", 0.8338, 0.367, 0.8119], ["O", 0.8868, 0.2877, 0.6584], ["O", 0.7947, 0.8584, 0.7395], ["Ti", 0.7161, 0.6444, 0.6462], ["Ti", 0.6249, 0.5122, 0.352], ["O", 0.0273, 0.8657, 0.381], ["Ti", 0.8697, 0.0587, 0.4953], ["Ti", 0.8533, 0.4214, 0.6782], ["O", 0.1481, 0.1093, 0.612], ["O", 0.0316, 0.6583, 0.3084], ["O", 0.6572, 0.9487, 0.3122], ["Ti", 0.1823, 0.6428, 0.3255], ["Al", 0.4912, 0.9318, 0.3334], ["O", 0.2196, 0.8136, 0.6663], ["H", 0.4661, 0.2571, 0.1968], ["H", 0.3263, 0.295, 0.2504], ["H", 0.1626, 0.9623, 0.2703], ["H", 0.1749, 0.4304, 0.2805], ["H", 0.5381, 0.2791, 0.8073], ["H", 0.4961, 0.488, 0.9186], ["H", 0.5036, 0.3487, 0.9021], ["H", 0.8619, 0.7911, 0.9047]]}, "definitions": "The barrier for holes is the channel's valence edge less the insulator's, and that for electrons is the insulator's conduction edge less the channel's. By our own rule, the glass's valence edge passes over one filled level for every 20 anions, which in oxides usually puts it 0.2 to 0.7 eV under the highest, and with nitrogen can put it further. Its conduction edge passes over up to as many empty levels that are spread over fewer than ten atoms.", "run_times": ["r²SCAN and HSE06 on the channel in our DFT code, 2 runs (3 to 12 atoms): 8 to 30 s each on 16 vCPUs (AMD EPYC, Intel Xeon).", "melt, quench and vibrations of the glass with PET-MAD, 6 runs (112 atoms): 2,227 to 2,305 s each on 4 vCPUs (AMD EPYC).", "r²SCAN relaxation of the glass in our DFT code, 6 runs (112 atoms): 220 to 938 s each on 16 vCPUs (AMD EPYC).", "levels of the glass in our DFT code, once with HSE06 and twice with dielectric-dependent PBE0, 6 runs (112 atoms): 280 to 652 s each on 16 vCPUs (AMD EPYC).", "melt and quench of the film with PET-MAD, 16 runs (140 atoms): 2,239 to 4,542 s each on 4 vCPUs (AMD EPYC).", "relaxation of the sheet on the film with PET-MAD and D3, 16 runs (176 atoms): 409 to 1,082 s each on 4 vCPUs (AMD EPYC).", "r²SCAN+rVV10 relaxation of the stack in our DFT code, 16 runs (176 atoms): 71 to 265 s each on 16 vCPUs (AMD EPYC, Intel Xeon)."]}